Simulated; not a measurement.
{"case": "C in place of Ge or Si at the interface of Si₀.₇₅Ge₀.₂₅ on Si(001)", "method": "The results below are calculated by density functional theory, and not measured. Each follows the name of its functional. The learned potential PET-MAD relaxed 226 starting structures. From its lowest, r²SCAN in our DFT code (PAW, 500 eV, Gaussian smearing of 0.1 eV) relaxed 12 to 0.02 eV/Å on a shifted 3×3 k-mesh, and gave the listed sites' values on 6×6. The cell keeps the clean superlattice's size. HSE06, also in our DFT code, ran on the whole cell at r²SCAN's structures. Its value is its difference from r²SCAN on 3×3, added to r²SCAN's. Taking that on 2×2 instead moves the energies and shifts that are given by up to 0.01 eV. Band edges are the bulk crystal's in the same functional, placed in the cell by the potential at its atoms. For the lower density, only each region's lowest site, and any undistorted rival of a distorted one, were relaxed again by r²SCAN in a wider cell, with spin where they had it and values on 2×2. The meshes leave a change of under about 0.03 eV between the densities unresolved. A site has spin only where a moment is given. Nothing has spin–orbit coupling.", "check_against_measurements": "Eight partition energies, of B, P and As between Si or Ge and SiGe and of Be and Zn at junctions on GaAs and InP, were compared with values worked out from measured concentrations, after scaling to the measured alloy where that differed. r²SCAN had the preferred side right in all eight and missed them by 0.05 eV (root mean square), and HSE06 by 0.07 eV, against 0.12 eV for guessing no preference. Arsenic was tested only against Ge, and the values on Si are means over two ordered alloys, of which that with 25% Ge gave P no preference. No measurement tested the segregation energies to the interface itself, the shifts, the offsets, any interstitial, any other dopant or host, or any other sort of junction.", "numerical_checks": "In 13 cases at such junctions, r²SCAN single points in VASP came within 0.02 eV of our DFT code's for one segregation energy each and any shift, and a finer k-mesh moved those by up to 0.02 eV. A longer search found no lower site for that energy. In eight more, with Li, Na, Cu, Br, Tl, Pb, Sc and Cd, r²SCAN in VASP came within 0.03 eV.", "limits": "This is one ordered interface at 0 K, with one dopant atom in each cell. It has no steps, dislocations, vacancies, clusters or second phases, which can dominate a real sample, and nothing tests whether so much of the dopant would dissolve.", "interface": "Calculated figures here are r²SCAN's, unless another method is named. The cell is a coherent (001) superlattice of 27 Å of Si and 28 Å of Si₀.₇₅Ge₀.₂₅, in the diamond structure, at r²SCAN's lattice constant of Si (a = 5.444 Å). The Si₀.₇₅Ge₀.₂₅ is compressed by 0.9% in the plane. The Si₀.₇₅Ge₀.₂₅ is an ordered stand-in for the random alloy, in which every atom has one Ge and three Si neighbours. Its planes come in pairs, alternately of pure Si and half Ge, and it ends at both faces in one plane of pure Si. The atoms and the period were relaxed in r²SCAN from the ideal lattice's sites. No intermixed or stepped interface was tried, and there are no dislocations.", "definitions": "The segregation energy is that of the cell with C on the lowest site found at the interface, less that with it on the lowest found in one side's interior, both in place of Ge or Si. It is negative where the dopant prefers the interface, which reaches from about 3.6 Å under the boundary to 2.8 Å over it. The boundary is the height at which Si, below, meets Si₀.₇₅Ge₀.₂₅. The energies in sites count from that lowest site at the interface. Every cell is neutral and has one dopant, so in an interior too the dopants form a sheet. Its carriers can pass to the other side, 1 to 2 nm away, so that reference isn't a bulk crystal's at a set Fermi level. The shift is the rise that the dopant gives to the bands of Si₀.₇₅Ge₀.₂₅ against those of Si, from the electrostatic potential at each side's deep atoms, followed along its slope to the boundary. Only one of the cell's two interfaces is doped. An offset is the edge of Si₀.₇₅Ge₀.₂₅ less that of Si. C was also tried as an interstitial, with DFT only where the potential put that near the lowest. Sites that replace different atoms are compared at the chemical potentials that the crystals Si and Si₃Ge set.", "warnings": ["The alloy is one ordered arrangement. In r²SCAN two such alloys on Si departed from a steady trend with Ge by about 0.1 eV in the conduction offset and 0.06 eV in donors' energies, so smaller values needn't have a random alloy's sign."], "dopant_density_in_1e14_per_cm2": 1.69, "segregation_energy_eV": {"from the interior of Si": {"r2SCAN": -0.04, "HSE06": -0.04}, "from the interior of Si₀.₇₅Ge₀.₂₅": {"r2SCAN": -0.1, "HSE06": -0.09}}, "band_offset_shift_eV": {"r2SCAN": -0.01, "HSE06": 0.0}, "lowest_site_at_the_interface": {"relaxed_in": "r2SCAN", "place": "the second atomic layer of Si", "sort": "in place of Si", "height_over_the_boundary_A": -2.0, "neighbours": "4 Si at 2.03 Å", "replaces_atom": 73}, "partition_energy_eV": {"inside Si₀.₇₅Ge₀.₂₅ less inside Si": {"r2SCAN": 0.06, "HSE06": 0.04}}, "band_offsets_eV": {"r2SCAN": {"clean": {"valence": 0.17, "conduction": -0.06}, "doped": {"valence": 0.16, "conduction": -0.07}}, "HSE06": {"clean": {"valence": 0.2, "conduction": -0.05}, "doped": {"valence": 0.2, "conduction": -0.05}}}, "at_a_lower_density_in_r2SCAN": {"dopant_density_in_1e14_per_cm2": 0.42, "segregation_energy_eV": {"from the interior of Si": -0.03, "from the interior of Si₀.₇₅Ge₀.₂₅": -0.07}, "band_offset_shift_eV": 0.0, "neighbours_at_the_interface": "4 Si at 2.01 to 2.02 Å"}, "sites": [{"relaxed_in": "r2SCAN", "place": "the interior of Si", "sort": "in place of Si", "height_over_the_boundary_A": -14.3, "neighbours": "4 Si at 2.03 Å", "replaces_atom": 37, "counts_as_the_interface": false, "energy_eV": {"r2SCAN": 0.04, "HSE06": 0.04}}, {"relaxed_in": "r2SCAN", "place": "the sixth atomic layer of Si", "sort": "in place of Si", "height_over_the_boundary_A": -7.5, "neighbours": "4 Si at 2.03 Å", "replaces_atom": 57, "counts_as_the_interface": false, "energy_eV": {"r2SCAN": 0.04}}, {"relaxed_in": "r2SCAN", "place": "the third atomic layer of Si", "sort": "in place of Si", "height_over_the_boundary_A": -3.4, "neighbours": "4 Si at 2.03 Å", "replaces_atom": 69, "counts_as_the_interface": true, "energy_eV": {"r2SCAN": 0.0, "HSE06": 0.0}, "band_offset_shift_eV": {"r2SCAN": 0.0, "HSE06": 0.0}}, {"relaxed_in": "r2SCAN", "place": "the third atomic layer of Si", "sort": "in place of Si", "height_over_the_boundary_A": -3.4, "neighbours": "4 Si at 2.03 Å", "replaces_atom": 71, "counts_as_the_interface": true, "energy_eV": {"r2SCAN": 0.07}, "band_offset_shift_eV": {"r2SCAN": 0.0}}, {"relaxed_in": "r2SCAN", "place": "the second atomic layer of Si", "sort": "in place of Si", "height_over_the_boundary_A": -2.0, "neighbours": "4 Si at 2.03 Å", "replaces_atom": 73, "counts_as_the_interface": true, "energy_eV": {"r2SCAN": 0.0, "HSE06": 0.0}, "band_offset_shift_eV": {"r2SCAN": -0.01, "HSE06": 0.0}}, {"relaxed_in": "r2SCAN", "place": "the first atomic layer of Si", "sort": "in place of Si", "height_over_the_boundary_A": -0.7, "neighbours": "4 Si at 2.03 Å", "replaces_atom": 77, "counts_as_the_interface": true, "energy_eV": {"r2SCAN": 0.03}, "band_offset_shift_eV": {"r2SCAN": 0.0}}, {"relaxed_in": "r2SCAN", "place": "the interior of Si₀.₇₅Ge₀.₂₅", "sort": "in place of Si", "height_over_the_boundary_A": 13.1, "neighbours": "3 Si at 2.01 Å and 1 Ge at 2.14 Å", "replaces_atom": 119, "counts_as_the_interface": false, "energy_eV": {"r2SCAN": 0.11}}, {"relaxed_in": "r2SCAN", "place": "the interior of Si₀.₇₅Ge₀.₂₅", "sort": "in place of Ge", "height_over_the_boundary_A": 13.1, "neighbours": "3 Si at 2.01 to 2.02 Å and 1 Ge at 2.14 Å", "replaces_atom": 117, "counts_as_the_interface": false, "energy_eV": {"r2SCAN": 0.1, "HSE06": 0.09}}], "change_in_an_electrons_potential_energy": {"about": "In r²SCAN, with the dopant on that lowest site: the median over the other atoms in slices of 4 Å, against the deep atoms of Si.", "height_over_the_boundary_A": [-26, -22, -18, -14, -10, -6, -2, 2, 6, 10, 15, 18, 21, 26], "eV": [0.0, 0.0, 0.0, 0.0, 0.0, 0.02, -0.03, 0.02, 0.0, 0.0, 0.0, 0.0, 0.0, 0.0]}, "structures": {"about": "Cartesian positions in Å, both relaxed in r²SCAN. The doped one has the lowest site at the interface, and began from PET-MAD's relaxed structure. Atoms count from 1.", "cell": [[7.6995, 0.0, 0.0], [0.0, 7.6995, 0.0], [0.0, 0.0, 54.8742]], "boundary_z": 27.24, "clean": ["Si 3.846 1.933 0.700", "Si -0.004 5.783 0.701", "Si 3.846 5.768 0.700", "Si -0.004 1.918 0.701", "Si 0.004 0.001 2.069", "Si 3.854 3.850 2.068", "Si 3.840 0.001 2.056", "Si -0.010 3.850 2.056", "Si 1.925 0.001 3.429", "Si 5.775 3.850 3.429", "Si 5.769 0.001 3.417", "Si 1.920 3.850 3.417", "Si 1.923 1.928 4.784", "Si 5.772 5.778 4.784", "Si 1.923 5.772 4.784", "Si 5.773 1.923 4.784", "Si 3.848 1.926 6.145", "Si -0.002 5.776 6.145", "Si 3.848 5.774 6.145", "Si -0.002 1.924 6.145", "Si -0.001 0.000 7.507", "Si 3.849 3.850 7.507", "Si 3.847 0.000 7.505", "Si -0.003 3.850 7.505", "Si 1.924 0.000 8.868", "Si 5.773 3.850 8.868", "Si 5.773 0.000 8.866", "Si 1.923 3.850 8.866", "Si 1.923 1.925 10.228", "Si 5.774 5.775 10.228", "Si 1.924 5.774 10.228", "Si 5.773 1.925 10.228", "Si 3.849 1.925 11.589", "Si -0.001 5.775 11.589", "Si 3.849 5.774 11.589", "Si -0.001 1.925 11.589", "Si -0.001 0.000 12.950", "Si 3.849 3.850 12.950", "Si 3.849 0.000 12.950", "Si -0.001 3.850 12.950", "Si 1.924 0.000 14.311", "Si 5.774 3.850 14.311", "Si 5.774 0.000 14.311", "Si 1.924 3.850 14.311", "Si 1.925 1.925 15.672", "Si 5.774 5.775 15.672", "Si 1.924 5.775 15.672", "Si 5.774 1.925 15.671", "Si 3.850 1.925 17.033", "Si 0.000 5.774 17.033", "Si 3.849 5.775 17.033", "Si 0.000 1.926 17.032", "Si 0.000 0.000 18.393", "Si 3.849 3.850 18.392", "Si 3.850 0.000 18.395", "Si 0.001 3.850 18.394", "Si 1.924 0.001 19.754", "Si 5.774 3.850 19.753", "Si 5.776 0.000 19.755", "Si 1.926 3.850 19.755", "Si 1.926 1.924 21.116", "Si 5.776 5.774 21.115", "Si 1.926 5.776 21.115", "Si 5.775 1.927 21.115", "Si 3.851 1.923 22.476", "Si 0.001 5.772 22.476", "Si 3.851 5.778 22.476", "Si 0.001 1.928 22.476", "Si -0.001 0.001 23.831", "Si 3.849 3.851 23.831", "Si 3.854 0.001 23.844", "Si 0.005 3.851 23.844", "Si 1.919 0.001 25.192", "Si 5.769 3.850 25.192", "Si 5.784 0.001 25.205", "Si 1.934 3.850 25.205", "Si 1.928 1.918 26.560", "Si 5.777 5.768 26.560", "Si 1.928 5.782 26.560", "Si 5.777 1.933 26.560", "Si 3.853 1.898 27.918", "Si 0.003 5.748 27.918", "Si 3.853 5.802 27.918", "Si 0.003 1.952 27.918", "Ge -0.027 0.001 29.292", "Ge 3.822 3.850 29.292", "Si 3.879 0.001 29.307", "Si 0.029 3.850 29.307", "Ge 1.944 0.000 30.704", "Ge 5.794 3.849 30.704", "Si 5.760 0.000 30.717", "Si 1.910 3.850 30.717", "Si 1.927 1.941 32.093", "Si 5.776 5.791 32.093", "Si 1.927 5.758 32.093", "Si 5.776 1.908 32.093", "Si 3.851 1.904 33.449", "Si 0.002 5.754 33.448", "Si 3.851 5.795 33.448", "Si 0.002 1.945 33.448", "Ge -0.022 0.000 34.829", "Ge 3.828 3.850 34.829", "Si 3.871 0.000 34.832", "Si 0.022 3.849 34.832", "Ge 1.947 -0.001 36.241", "Ge 5.796 3.849 36.241", "Si 5.756 -0.001 36.242", "Si 1.907 3.849 36.242", "Si 1.925 1.943 37.624", "Si 5.775 5.793 37.624", "Si 1.925 5.755 37.624", "Si 5.775 1.905 37.624", "Si 3.850 1.905 38.979", "Si 0.000 5.754 38.980", "Si 3.850 5.794 38.980", "Si 0.000 1.944 38.980", "Ge -0.022 0.000 40.361", "Ge 3.828 3.849 40.361", "Si 3.869 0.000 40.362", "Si 0.018 3.849 40.363", "Ge 1.946 0.000 41.774", "Ge 5.795 3.850 41.773", "Si 5.754 -0.001 41.772", "Si 1.904 3.850 41.772", "Si 1.923 1.944 43.155", "Si 5.773 5.794 43.155", "Si 1.923 5.755 43.155", "Si 5.773 1.905 43.155", "Si 3.848 1.905 44.511", "Si -0.002 5.756 44.510", "Si 3.848 5.793 44.510", "Si -0.002 1.943 44.511", "Ge -0.023 -0.001 45.893", "Ge 3.827 3.850 45.893", "Si 3.866 -0.001 45.892", "Si 0.017 3.850 45.892", "Ge 1.945 0.000 47.306", "Ge 5.795 3.850 47.306", "Si 5.752 0.000 47.302", "Si 1.901 3.849 47.302", "Si 1.922 1.945 48.687", "Si 5.772 5.795 48.686", "Si 1.922 5.754 48.686", "Si 5.772 1.904 48.686", "Si 3.847 1.909 50.042", "Si -0.003 5.758 50.042", "Si 3.847 5.791 50.042", "Si -0.003 1.941 50.041", "Ge -0.020 0.000 51.430", "Ge 3.830 3.850 51.430", "Si 3.864 0.000 51.417", "Si 0.014 3.850 51.418", "Ge 1.952 0.001 52.843", "Ge 5.801 3.850 52.842", "Si 5.745 0.000 52.828", "Si 1.895 3.850 52.828", "Si 1.921 1.952 54.216", "Si 5.771 5.802 54.217", "Si 1.921 5.748 54.217", "Si 5.771 1.899 54.217"], "doped": ["Si 3.863 1.934 0.705", "Si 0.014 5.784 0.705", "Si 3.863 5.769 0.705", "Si 0.014 1.920 0.705", "Si 0.022 0.002 2.079", "Si 3.871 3.852 2.079", "Si 3.857 0.002 2.066", "Si 0.008 3.852 2.066", "Si 1.943 0.002 3.447", "Si 5.792 3.852 3.445", "Si 5.787 0.002 3.433", "Si 1.937 3.852 3.433", "Si 1.940 1.930 4.808", "Si 5.790 5.779 4.806", "Si 1.940 5.773 4.808", "Si 5.790 1.924 4.806", "Si 3.866 1.929 6.174", "Si 0.015 5.777 6.174", "Si 3.866 5.775 6.174", "Si 0.015 1.926 6.174", "Si 0.016 0.002 7.541", "Si 3.868 3.852 7.543", "Si 3.865 0.002 7.540", "Si 0.014 3.852 7.542", "Si 1.941 0.002 8.907", "Si 5.791 3.852 8.914", "Si 5.790 0.002 8.908", "Si 1.941 3.852 8.907", "Si 1.941 1.927 10.273", "Si 5.791 5.780 10.279", "Si 1.941 5.778 10.273", "Si 5.791 1.925 10.279", "Si 3.864 1.925 11.643", "Si 0.020 5.780 11.643", "Si 3.864 5.779 11.643", "Si 0.020 1.925 11.643", "Si 0.023 0.003 13.016", "Si 3.864 3.852 13.006", "Si 3.861 0.003 13.015", "Si 0.020 3.852 13.006", "Si 1.942 0.003 14.397", "Si 5.792 3.853 14.366", "Si 5.792 0.003 14.372", "Si 1.942 3.853 14.376", "Si 1.943 1.940 15.758", "Si 5.792 5.775 15.733", "Si 1.943 5.766 15.758", "Si 5.792 1.931 15.733", "Si 3.881 1.939 17.113", "Si 0.004 5.768 17.112", "Si 3.881 5.769 17.113", "Si 0.004 1.940 17.112", "Si 0.011 0.004 18.457", "Si 3.898 3.854 18.501", "Si 3.875 0.004 18.459", "Si -0.012 3.854 18.502", "Si 1.941 0.005 19.802", "Si 5.793 3.854 19.943", "Si 5.794 0.005 19.830", "Si 1.944 3.855 19.811", "Si 1.942 1.928 21.158", "Si 5.793 5.845 21.270", "Si 1.942 5.782 21.158", "Si 5.793 1.864 21.270", "Si 3.811 1.878 22.579", "Si 0.074 5.828 22.582", "Si 3.811 5.833 22.580", "Si 0.074 1.882 22.582", "Si 0.268 0.005 24.035", "Si 3.853 3.855 23.842", "Si 3.618 0.006 24.042", "Si 0.034 3.855 23.855", "C 1.939 0.005 25.185", "Si 5.786 3.855 25.183", "Si 5.799 0.005 25.192", "Si 1.951 3.855 25.202", "Si 1.946 1.670 26.341", "Si 5.794 5.784 26.532", "Si 1.946 6.040 26.341", "Si 5.795 1.925 26.532", "Si 3.821 1.845 27.797", "Si 0.072 5.811 27.794", "Si 3.820 5.864 27.797", "Si 0.072 1.898 27.795", "Ge -0.013 0.004 29.235", "Ge 3.765 3.854 29.116", "Si 3.893 0.004 29.248", "Si 0.113 3.855 29.131", "Ge 1.958 0.003 30.638", "Ge 5.808 3.853 30.490", "Si 5.774 0.003 30.646", "Si 1.923 3.853 30.625", "Si 1.942 1.950 32.010", "Si 5.792 5.761 31.967", "Si 1.942 5.755 32.010", "Si 5.791 1.945 31.967", "Si 3.877 1.921 33.351", "Si 0.007 5.741 33.350", "Si 3.877 5.783 33.351", "Si 0.006 1.962 33.350", "Ge -0.020 0.002 34.723", "Ge 3.846 3.852 34.752", "Si 3.899 0.002 34.727", "Si 0.034 3.852 34.754", "Ge 1.961 0.002 36.135", "Ge 5.811 3.851 36.169", "Si 5.771 0.002 36.159", "Si 1.922 3.851 36.164", "Si 1.941 1.939 37.541", "Si 5.791 5.798 37.550", "Si 1.941 5.764 37.541", "Si 5.791 1.905 37.550", "Si 3.863 1.903 38.907", "Si 0.018 5.760 38.907", "Si 3.863 5.799 38.907", "Si 0.018 1.942 38.908", "Ge -0.005 0.001 40.299", "Ge 3.841 3.851 40.292", "Si 3.884 0.001 40.300", "Si 0.037 3.851 40.293", "Ge 1.962 0.001 41.717", "Ge 5.811 3.851 41.710", "Si 5.771 0.001 41.714", "Si 1.921 3.851 41.713", "Si 1.940 1.947 43.103", "Si 5.790 5.794 43.101", "Si 1.940 5.756 43.103", "Si 5.790 1.908 43.101", "Si 3.866 1.908 44.464", "Si 0.015 5.756 44.464", "Si 3.866 5.794 44.464", "Si 0.015 1.946 44.464", "Ge -0.006 0.001 45.852", "Ge 3.845 3.851 45.854", "Si 3.884 0.001 45.851", "Si 0.034 3.851 45.853", "Ge 1.963 0.002 47.271", "Ge 5.812 3.851 47.272", "Si 5.769 0.002 47.268", "Si 1.919 3.851 47.269", "Si 1.940 1.947 48.658", "Si 5.789 5.797 48.659", "Si 1.940 5.756 48.658", "Si 5.789 1.906 48.659", "Si 3.864 1.910 50.020", "Si 0.015 5.760 50.021", "Si 3.864 5.793 50.020", "Si 0.015 1.943 50.021", "Ge -0.003 0.002 51.416", "Ge 3.847 3.852 51.415", "Si 3.881 0.002 51.403", "Si 0.031 3.852 51.403", "Ge 1.969 0.002 52.834", "Ge 5.818 3.852 52.834", "Si 5.762 0.002 52.819", "Si 1.913 3.852 52.819", "Si 1.938 1.954 54.214", "Si 5.788 5.803 54.214", "Si 1.938 5.750 54.214", "Si 5.788 1.900 54.214"]}, "run_times": ["r²SCAN relaxation in our DFT code, 13 runs (160 atoms): 84 to 143 s each on 16 vCPUs (AMD EPYC).", "search of the dopant's sites with the learned potential PET-MAD (160 atoms): 411 s on 16 vCPUs (AMD EPYC).", "r²SCAN single point in our DFT code, 21 runs (2 to 160 atoms): 4 to 285 s each on 16 vCPUs (AMD EPYC).", "run in our DFT code that needed a larger machine (160 atoms): 154 s on 16 vCPUs (AMD EPYC).", "HSE06 single point in our DFT code (160 atoms): 221 s on 60 vCPUs (Intel Xeon).", "HSE06 single point in our DFT code, 4 runs (160 atoms): 120 to 134 s each on 32 vCPUs (AMD EPYC).", "HSE06 single point in our DFT code, 7 runs (2 to 160 atoms): 7 to 132 s each on 16 vCPUs (AMD EPYC).", "r²SCAN relaxation in our DFT code, 4 runs (640 atoms): 204 to 1,186 s each on 60 vCPUs (Intel Xeon).", "r²SCAN single point in our DFT code, 4 runs (640 atoms): 188 to 440 s each on 32 vCPUs (AMD EPYC).", "r²SCAN band edges of a bulk crystal in our DFT code, 4 runs (2 to 8 atoms): 4 to 18 s each on 16 vCPUs (AMD EPYC).", "HSE06 band edges of a bulk crystal in our DFT code, 2 runs (2 to 8 atoms): 6 to 17 s each on 16 vCPUs (AMD EPYC)."]}